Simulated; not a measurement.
{"title": "Selective deposition: binding and first reactions of MoO₂(acac)₂ [bis(acetylacetonato)dioxomolybdenum] on bare Mo(110)", "notation": "A star marks what is bound to the surface. acac is acetylacetonato.", "series": [{"series": "Selective deposition: MoO₂(acac)₂ [bis(acetylacetonato)dioxomolybdenum] on each surface", "what_changes": "the surface"}, {"series": "Selective deposition: each precursor on bare Mo(110)", "what_changes": "the precursor"}], "method": {"slab": "The slab was cut from the bulk crystal, with 4 atomic layers. The lowest 2 are held at the bulk's places. Its pattern was then repeated in a wider cell. For this record DFT relaxed all but the 44 held atoms of the slab's 88 (Mo₈₈), in a periodic cell of 12.96 by 13.34 Å at 117° (1.54 nm²) that is 30 Å high.", "dft": "Plane-wave PAW DFT, with a cutoff of 540 eV (around which the plane waves fade out), a 3×3 mesh of k-points shifted from Γ by 0.5 and 0.5 of a step, Gaussian smearing of 0.2 eV and a dipole correction. Each gas is one molecule in a box, at the same cutoff. Structures were converged on r²SCAN+rVV10's own forces, to 0.03 eV/Å unless a doubt says otherwise, by our optimiser, in which a learned potential only chooses the next point. Each energy is then a single point with a search for lower electronic states, magnetic ones included. The values in optB88-vdW, rev-vdW-DF2 and RPBE are such single points on r²SCAN+rVV10's structures, and not those methods' own minima or saddles. RPBE has no dispersion term, so can put a state that dispersion binds, as it does a large adsorbed molecule, far too high.", "search_for_poses": "Poses of the whole molecule were proposed by the learned potential PET-MAD-S 1.6.0 and another learned potential, from 240 starts and by brief heating. DFT relaxed 7 of the lowest. The bound state is the lowest that stayed whole, of those and of the reactions' own starts, and a lower one may exist.", "search_for_reactions": "The sorts of reaction were chosen by rule, from the molecule's groups and the face's sites. Each was searched with the potential PET-MAD (PET-MAD-S 1.6, learned from r²SCAN without spin), with D3(BJ) added, from many docked starts at a few sites of each kind and from the lowest poses, by climbing from half-made bonds and by driving them. DFT followed the likeliest paths of the likeliest sorts, going by their tops and by how firmly their products are held. A product is its own path's, and a lower one may lie at another site. A saddle has a negative curvature in DFT, and was followed down on both sides. No barrier was searched for between the gas, the bound state and a path's own start. A lower path, or another reaction altogether, may exist.", "warnings": "The optimiser's points go through the program's interface for dynamics, which can warn of a trajectory's energy whenever the search jumps to an unrelated structure. A real change of electronic state at a given structure shows against its single point, and is then listed as a doubt.", "states": "All of these are r²SCAN+rVV10's, unless a key names another method. An atom's number is its place in the cell, and a bonded neighbour is any atom within about 1.3 times the sum of the covalent radii, which at a saddle can be a mere contact. Energies count from the surface before the step, with any arriving gas far away. An imaginary wavenumber is from DFT's curvature along a direction that the optimiser's model gave, so its size is a lower limit. Atoms' moments are Hirshfeld's. Where a molecule has no bound empty level, its LUMO is a state of its box. A d band's centre is taken from 10 eV below the Fermi level to 5 eV above. The dipole is the whole cell's, and is positive where its positive end is on top. Lists of vibrations hold the other atoms still, and so can give a smaller imaginary one. Positions are those of the molecule and the atoms that hold it, with the vacuum along +z."}, "known_errors": ["This method's transition states missed our check against measurements: r²SCAN+rVV10 put 18 of 19, mostly of small molecules on silicon and metals, lower against the gas than experiments do, and was off by 0.38 eV on average (76% of their mean size, or 3.7 decades in a rate at 250 °C), and rev-vdW-DF2 by 0.30 eV (59%). A second check judged r²SCAN+rVV10's mean errors by pass marks that we fixed beforehand. Its measurements are mostly of small molecules, and its desorptions mostly of weakly bound ones, near 200 K. The 55 free-energy barriers to desorption from metals were 22% off, mostly too high, which passes, but is no better than guessing one value for all (rev-vdW-DF2 was 30% off, mostly too low, and misses). Without Au and Ag r²SCAN+rVV10's error is 32%, which would miss. The 31 on bare oxides and graphite were 18% off, which passes (rev-vdW-DF2 was 29% off, and misses). The 20 prefactors of desorption were 1.5 decades off, mostly too high, which only just passes, but is no better than guessing one value for all. The 16 free-energy barriers to a first reaction on metals were 26% off, mostly too low, which misses (rev-vdW-DF2 was 26% off, mostly too low, and misses). The 14 free-energy barriers to a layer's decomposition on metals were 51% off, mostly too high, which misses, and is no better than guessing one value for all (rev-vdW-DF2 was 50% off, and misses). The worst was four times too high, in a perfect layer that left its fragments no free site, and 3 more layers gave no value. The 10 chances that a precursor reacts at a collision were 4.2 decades off, too high in 8, which misses, and is no better than guessing one value for all (rev-vdW-DF2 was 4.0 decades off, too high in 8, and misses). About half of those references are our estimates from the dose that saturates a face, whereas the calculation is for its best site. The 12 chances that H₂ or CH₄ reacts at a collision with a metal were 1.6 decades off, too high in 12, which passes (rev-vdW-DF2 was 1.0 decades off, too high in 10, and passes). The 43 full layers' densities were 27% off, which misses. On metals the outcome was right for 42 of 43 molecules that react on heating, and 18 of 27 that leave whole, which misses. Another 5 of its slowest cases hadn't ended. No rate was checked for a precursor of Mo, Ru or Hf, on a native oxide, or for any precursor on a layer.", "In r²SCAN+rVV10, 39 bound states moved by 0.02 eV on average (1% of the binding), and by 0.2 eV at most. The tops of 34 fastest reactions moved by 0.11 eV (11% of the barrier): four were lower by 0.1 to 0.5 eV, and three were higher, the worst by 0.8 and 1.2 eV. Once a slower reaction's top fell by 0.5 eV, which made it the fastest. Both searches share their potentials and their rules for sites, so they can miss the same path.", "Outside the rates, energies are electronic ones, extrapolated to no smearing, with no zero-point, thermal or entropy terms and no spin–orbit coupling. They hold for this slab and coverage, and the slab's size wasn't varied for this case.", "The face is one ideal slab, without steps, defects or impurities other than any that its description names, and it carries one such molecule in each cell.", "These are calculated steps on ideal slabs, and no forecast of whether or where a film grows, even where the methods agree. A rule that we built on such steps called 22 of 50 published cases of selective deposition rightly (44%), where always saying “no selectivity” gets 25."], "binding": {"value": {"quantity": "adsorption energy, which is negative where it binds. With its sign turned it's the barrier to desorption, if none lies in the way of adsorption", "eV": {"r²SCAN+rVV10": -6.31, "optB88-vdW": -5.69, "rev-vdW-DF2": -5.73, "RPBE": -2.37}, "agreement": "The slab's 3 methods with dispersion agree on the sign, and span 0.62 eV, or 10% of r²SCAN+rVV10's value. RPBE, without dispersion, has the same sign as r²SCAN+rVV10."}, "relaxed_poses_above_the_lowest_in_r²SCAN+rVV10_eV": "0.00 (it reacted), 0.42, 0.44, 0.66, 0.94, 1.08, 1.14. These are the relaxations' own energies, before any search for a lower magnetic state.", "held_by": "3 bonds between its Mo and the face's Mo, 7 bonds between its O and the face's Mo and 4 bonds between its C and the face's Mo", "shortest_distances_Å": {"its Mo to the face's Mo": 2.65, "its O to the face's Mo": 2.0, "its C to the face's Mo": 2.25}, "its_most_stretched_bond": "Mo–O, by 22%", "states": {"the surface alone": {"bonded_neighbours_Å": {"Mo69": "10 Mo at 2.65 to 3.14", "Mo70": "10 Mo at 2.65 to 3.14"}, "bader_charges_e": {"Mo69": -0.06, "Mo70": -0.06}, "work_function_eV": 4.75, "d_band_centres_from_the_fermi_level_eV": {"Mo69": -0.33, "Mo70": -0.33}, "dipole_e_Å": 0.1}, "the free molecule": {"bonded_neighbours_Å": {"Mo89": "O90 1.69, O91 1.69, O98 2.01, O112 2.01, O108 2.22, O94 2.22", "O91": "Mo89 1.69"}, "bader_charges_e": {"Mo89": 2.76, "O91": -0.8}, "homo_lumo_gap_eV": {"r²SCAN+rVV10": 3.36}}, "the bound molecule": {"bonded_neighbours_Å": {"Mo69": "O91 2.00, 10 Mo at 2.66 to 3.17", "Mo70": "O91 2.13, O90 2.17, 11 Mo at 2.65 to 3.25", "Mo89": "O91 2.00, O98 2.05, O90 2.06, O94 2.06, O108 2.06, O112 2.07, Mo70 2.65, Mo67 2.85, Mo75 3.11", "O91": "Mo89 2.00, Mo69 2.00, Mo70 2.13"}, "bader_charges_e": {"Mo69": 0.32, "Mo70": 0.53, "Mo89": 1.98, "O91": -1.09, "sum over the atoms from the gas": -2.66}, "work_function_eV": 3.55, "dipole_e_Å": 1.09}}, "vibrations": {"method": "r²SCAN+rVV10, harmonic, with imaginary wavenumbers written as negative", "moving_atoms": "C10H14MoO6", "zero_point_energy_less_the_reactants_eV": -0.06, "wavenumbers_per_cm": [3204, 3140, 3136, 3130, 3098, 3093, 3093, 3077, 3044, 3028, 3026, 2982, 2977, 2965, 1556, 1548, 1473, 1472, 1467, 1462, 1461, 1452, 1449, 1446, 1400, 1385, 1381, 1378, 1376, 1371, 1305, 1236, 1209, 1200, 1134, 1055, 1047, 1041, 1038, 1032, 1027, 1026, 1011, 962, 958, 951, 879, 818, 799, 786, 674, 670, 658, 591, 574, 570, 546, 536, 518, 487, 457, 446, 439, 428, 417, 408, 396, 354, 328, 297, 291, 276, 273, 270, 257, 251, 243, 240, 203, 189, 169, 169, 166, 152, 148, 123, 117, 101, 93, 88, 50, 35, 22]}, "positions_Å": "Mo67 6.10 6.51 12.47; Mo69 3.82 8.69 12.67; Mo70 3.34 5.96 12.75; Mo75 5.74 3.77 12.80; Mo80 2.96 3.13 12.60; Mo83 8.82 6.99 12.71; Mo84 8.38 4.32 12.66; Mo89 4.84 5.84 14.93; O90 4.04 4.26 13.89; O91 3.83 7.42 14.22; C92 4.89 8.53 18.34; C93 4.32 7.50 17.42; O94 5.17 6.98 16.62; C95 2.97 7.16 17.48; C96 2.43 6.10 16.76; C97 1.01 5.68 16.92; O98 3.09 5.40 15.91; H99 5.72 8.10 18.91; H100 4.15 8.93 19.03; H101 5.31 9.35 17.75; H102 2.33 7.69 18.17; H103 0.95 4.60 17.07; H104 0.51 6.20 17.74; H105 0.48 5.90 15.98; C106 8.19 3.26 15.71; C107 7.66 4.34 14.79; O108 6.26 4.35 14.86; C109 8.39 5.60 14.80; C110 7.84 6.94 14.73; C111 8.28 7.94 15.77; O112 6.46 7.03 14.44; H113 7.76 2.29 15.44; H114 9.28 3.18 15.64; H115 7.91 3.48 16.75; H116 9.35 5.55 15.29; H117 9.37 7.95 15.86; H118 7.95 8.95 15.49; H119 7.85 7.70 16.75"}, "reactions": [{"sort": "scission of one of its C–H bonds", "equation": "MoO₂(acac)₂ → C₁₀H₁₃MoO₆* + H*, by C–H scission", "reacting_bonds": {"where_the_path's_search_began": "at a C bonded to one C and three H, with the molecule's H brought to a Mo atom bonded to ten Mo, and its C to a Mo atom bonded to ten Mo", "bonds_to_break": ["C111–H119"], "pairs_that_the_search_drew_together": ["H119–Mo80", "C111–Mo70"]}, "outcome": "One saddle was found on the path. The product has a lower form, which a learned potential found and DFT relaxed, and the way to it wasn't calculated. The reaction energy is that form's.", "values": [{"quantity": "energy of the highest saddle, from the reactants apart", "eV": {"r²SCAN+rVV10": -6.53, "optB88-vdW": -5.74, "rev-vdW-DF2": -5.83, "RPBE": -2.54}, "agreement": "The slab's 3 methods with dispersion agree on the sign, and span 0.79 eV, or 12% of r²SCAN+rVV10's value. RPBE, without dispersion, has the same sign as r²SCAN+rVV10."}, {"quantity": "largest rise to a saddle on the path itself", "eV": {"r²SCAN+rVV10": 0.21, "optB88-vdW": 0.22, "rev-vdW-DF2": 0.19, "RPBE": 0.22}, "agreement": "The slab's 3 methods with dispersion span 0.03 eV, or 14% of r²SCAN+rVV10's value."}, {"quantity": "reaction energy with all the products on the surface, from the reactants apart", "eV": {"r²SCAN+rVV10": -7.45, "optB88-vdW": -6.62, "rev-vdW-DF2": -6.67, "RPBE": -3.37}, "agreement": "The slab's 3 methods with dispersion agree on the sign, and span 0.83 eV, or 11% of r²SCAN+rVV10's value. RPBE, without dispersion, has the same sign as r²SCAN+rVV10."}], "states": [{"state": "the path's start", "is": "a minimum", "energy_eV": -6.74, "lengths_Å": {"C111–H119": 1.15, "H119–Mo80": 3.51, "C111–Mo70": 3.47}, "bonded_neighbours_Å": {"Mo70": "O112 2.02, C110 2.50, 11 Mo at 2.64 to 3.26", "Mo80": "10 Mo at 2.61 to 3.17", "C111": "H118 1.09, H117 1.09, H119 1.15, C110 1.52, Mo74 2.58", "H119": "C111 1.15, Mo74 2.03"}, "bader_charges_e": {"Mo70": 0.43, "Mo80": -0.06, "C111": -0.04, "H119": -0.06, "sum over the atoms from the gas": -2.61}, "work_function_eV": 3.66, "dipole_e_Å": 0.99, "other_bonds_since_the_reactants": "Mo67–Mo89, Mo67–O91, Mo68–O90, Mo69–Mo89, Mo69–O90, Mo70–Mo89, Mo70–C110, Mo70–O112 and 9 more formed"}, {"state": "the saddle", "is": "a saddle", "energy_eV": -6.53, "lengths_Å": {"C111–H119": 1.47, "H119–Mo80": 3.19, "C111–Mo70": 3.37}, "imaginary_wavenumber_per_cm": 970, "bonded_neighbours_Å": {"Mo70": "O112 2.04, C110 2.53, 11 Mo at 2.64 to 3.26", "Mo80": "10 Mo at 2.59 to 3.15", "C111": "H118 1.09, H117 1.09, C110 1.46, Mo74 2.37", "H119": "Mo74 1.81"}, "bader_charges_e": {"Mo70": 0.41, "Mo80": -0.04, "C111": -0.13, "H119": -0.17, "sum over the atoms from the gas": -2.72}, "work_function_eV": 3.68, "dipole_e_Å": 0.97, "other_bonds_since_the_reactants": "Mo67–Mo89, Mo67–O91, Mo68–O90, Mo69–Mo89, Mo69–O90, Mo70–Mo89, Mo70–C110, Mo70–O112 and 8 more formed, and Mo89–O112 parted"}, {"state": "the path's end", "is": "a minimum", "energy_eV": -7.25, "lengths_Å": {"C111–H119": 2.53, "H119–Mo80": 3.81, "C111–Mo70": 3.27}, "bonded_neighbours_Å": {"Mo70": "O112 2.07, C110 2.61, 11 Mo at 2.64 to 3.30", "Mo80": "10 Mo at 2.61 to 3.16", "C111": "H117 1.08, H118 1.08, C110 1.42, Mo74 2.28", "H119": "Mo74 1.96, Mo85 1.97, Mo79 1.98"}, "bader_charges_e": {"Mo70": 0.36, "Mo80": -0.05, "C111": -0.2, "H119": -0.47, "sum over the atoms from the gas": -3.02}, "work_function_eV": 3.73, "dipole_e_Å": 0.93, "other_bonds_since_the_reactants": "Mo67–Mo89, Mo67–O91, Mo68–O90, Mo69–Mo89, Mo69–O90, Mo70–Mo89, Mo70–C110, Mo70–O112 and 10 more formed"}, {"state": "the settled product", "bonded_neighbours_Å": {"Mo70": "O112 2.05, C110 2.59, 11 Mo at 2.64 to 3.27", "Mo80": "10 Mo at 2.61 to 3.16", "C111": "H117 1.09, H118 1.09, C110 1.44, Mo74 2.26", "H119": "Mo88 1.93, Mo85 2.03, Mo79 2.06"}, "bader_charges_e": {"Mo70": 0.38, "Mo80": -0.06, "C111": -0.24, "H119": -0.51}, "work_function_eV": 3.74, "dipole_e_Å": 0.92}], "vibrations_at_its_top": {"method": "r²SCAN+rVV10, harmonic, with imaginary wavenumbers written as negative", "moving_atoms": "C10H14Mo2O6", "zero_point_energy_less_the_reactants_eV": -0.18, "wavenumbers_per_cm": [3194, 3155, 3140, 3138, 3127, 3088, 3085, 3080, 3079, 3069, 3014, 3007, 2999, 1734, 1554, 1542, 1494, 1473, 1464, 1456, 1452, 1449, 1447, 1434, 1428, 1389, 1379, 1376, 1375, 1294, 1252, 1240, 1209, 1149, 1112, 1069, 1045, 1040, 1036, 1027, 1026, 1016, 959, 957, 951, 858, 846, 800, 724, 685, 679, 658, 614, 612, 557, 555, 527, 523, 514, 482, 478, 458, 432, 426, 412, 409, 370, 365, 355, 311, 302, 293, 273, 262, 258, 248, 209, 200, 194, 183, 177, 170, 152, 147, 137, 127, 113, 110, 108, 100, 88, 80, 54, 43, 36, -973]}, "positions_Å": {"the saddle": "Mo67 6.05 6.36 12.59; Mo68 4.26 11.35 12.66; Mo69 3.73 8.60 12.53; Mo70 3.46 5.90 12.71; Mo73 1.18 8.12 12.73; Mo74 0.82 5.39 12.73; Mo80 3.09 3.21 12.55; Mo83 8.72 7.08 12.70; Mo87 6.50 9.20 12.80; Mo89 5.09 7.86 14.75; O90 4.75 9.77 13.88; O91 7.08 7.48 13.93; C92 7.04 4.95 17.23; C93 6.70 6.31 16.70; O94 5.62 6.36 16.01; C95 7.53 7.40 16.97; C96 7.30 8.72 16.56; C97 8.21 9.82 16.99; O98 6.33 9.10 15.81; H99 7.29 4.31 16.38; H100 6.16 4.51 17.70; H101 7.87 4.97 17.93; H102 8.40 7.23 17.59; H103 7.62 10.64 17.41; H104 8.96 9.49 17.71; H105 8.71 10.22 16.10; C106 1.66 9.93 16.29; C107 2.30 8.72 15.70; O108 3.55 8.60 15.92; C109 1.51 7.78 15.00; C110 1.98 6.42 14.70; C111 1.13 5.29 15.08; O112 3.34 6.20 14.72; H113 2.16 10.83 15.92; H114 0.60 9.99 16.07; H115 1.81 9.91 17.38; H116 0.44 7.87 15.21; H117 1.70 4.50 15.57; H118 0.23 5.57 15.62; H119 0.57 4.31 14.16", "the settled product": "Mo67 6.05 6.36 12.59; Mo68 4.26 11.34 12.66; Mo69 3.74 8.59 12.54; Mo70 3.45 5.91 12.70; Mo73 1.18 8.10 12.74; Mo74 0.80 5.41 12.69; Mo79 -1.93 4.91 12.61; Mo80 3.07 3.22 12.55; Mo83 8.73 7.07 12.70; Mo85 0.39 2.74 12.62; Mo87 6.50 9.20 12.81; Mo88 -2.28 2.13 12.61; Mo89 5.10 7.86 14.75; O90 4.75 9.76 13.88; O91 7.09 7.47 13.93; C92 7.06 4.97 17.25; C93 6.73 6.32 16.70; O94 5.64 6.36 16.02; C95 7.56 7.41 16.95; C96 7.33 8.73 16.54; C97 8.26 9.83 16.94; O98 6.36 9.11 15.79; H99 7.92 4.99 17.91; H100 7.25 4.30 16.41; H101 6.19 4.57 17.78; H102 8.43 7.24 17.57; H103 8.75 10.21 16.04; H104 7.68 10.66 17.35; H105 9.01 9.50 17.66; C106 1.69 9.94 16.32; C107 2.33 8.73 15.72; O108 3.57 8.60 15.94; C109 1.53 7.79 15.03; C110 2.00 6.43 14.78; C111 1.10 5.31 14.93; O112 3.33 6.18 14.74; H113 2.22 10.84 15.99; H114 0.63 10.03 16.06; H115 1.80 9.89 17.41; H116 0.46 7.87 15.24; H117 1.58 4.39 15.26; H118 0.16 5.53 15.43; H119 -1.23 3.32 13.71"}}, {"sort": "scission of its Mo–O bond", "equation": "MoO₂(acac)₂ → MoO(acac)₂* + O*", "reacting_bonds": {"where_the_path's_search_began": "with only the ligand brought to a Mo atom bonded to ten Mo", "bonds_to_break": ["Mo89–O90"], "pairs_that_the_search_drew_together": ["O90–Mo75"]}, "outcome": "One saddle was found on the path. The product has a lower form, which a learned potential found and DFT relaxed, and the way to it wasn't calculated. The reaction energy is that form's.", "values": [{"quantity": "energy of the highest saddle, from the reactants apart", "eV": {"r²SCAN+rVV10": -6.34, "optB88-vdW": -5.66, "rev-vdW-DF2": -5.7, "RPBE": -2.29}, "agreement": "The slab's 3 methods with dispersion agree on the sign, and span 0.68 eV, or 11% of r²SCAN+rVV10's value. RPBE, without dispersion, has the same sign as r²SCAN+rVV10."}, {"quantity": "largest rise to a saddle on the path itself", "eV": {"r²SCAN+rVV10": 0.0, "optB88-vdW": 0.0, "rev-vdW-DF2": 0.0, "RPBE": 0.01}, "agreement": "The slab's 3 methods with dispersion span 0.00 eV."}, {"quantity": "reaction energy with all the products on the surface, from the reactants apart", "eV": {"r²SCAN+rVV10": -7.48, "optB88-vdW": -6.54, "rev-vdW-DF2": -6.71, "RPBE": -3.19}, "agreement": "The slab's 3 methods with dispersion agree on the sign, and span 0.94 eV, or 13% of r²SCAN+rVV10's value. RPBE, without dispersion, has the same sign as r²SCAN+rVV10."}], "states": [{"state": "the saddle", "is": "a saddle", "energy_eV": -6.34, "lengths_Å": {"O90–Mo75": 2.02}, "imaginary_wavenumber_per_cm": 38, "bonded_neighbours_Å": {"Mo75": "O90 2.02, 10 Mo at 2.57 to 3.17", "Mo89": "O108 1.94, O94 2.03, O98 2.04, O112 2.18, O91 2.35, Mo70 2.60, Mo67 2.61, Mo69 3.13", "O90": "Mo75 2.02, Mo80 2.03, Mo70 2.10"}, "bader_charges_e": {"Mo75": 0.45, "Mo89": 1.64, "O90": -1.12, "sum over the atoms from the gas": -3.1}, "work_function_eV": 3.78, "dipole_e_Å": 0.89, "other_bonds_since_the_reactants": "Mo67–Mo89, Mo67–O112, Mo69–Mo89, Mo69–O91, Mo70–Mo89, Mo70–O90, Mo70–O91, Mo73–O91 and 6 more formed, and Mo89–O91 parted"}, {"state": "the settled product", "bonded_neighbours_Å": {"Mo75": "O90 2.03, 10 Mo at 2.67 to 3.16", "Mo89": "O112 2.06, O94 2.07, O98 2.08, O108 2.12, O91 2.25, Mo69 2.52, Mo67 2.73, Mo87 2.90, Mo70 3.02", "O90": "Mo70 2.01, Mo80 2.02, Mo75 2.03"}, "bader_charges_e": {"Mo75": 0.34, "Mo89": 1.46, "O90": -1.12}, "moments_muB": {"cell": 0.38, "Mo75": -0.01, "Mo89": 0.5, "O90": 0.0}, "work_function_eV": 3.52, "dipole_e_Å": 1.11}]}], "other_sorts_that_were_searched": [{"sort": "scission of its Mo–acac bond", "equation": "MoO₂(acac)₂ → MoO₂(acac)* + acac*", "outcome": "The potential ranked it behind those above, so DFT didn't follow it."}], "rates": {"about": "Rates are by transition-state theory, from each named method's energies on r²SCAN+rVV10's structures, with a value for each temperature. The spread is the range of the methods' logarithms. rev-vdW-DF2 and optB88-vdW are close kin, so their agreement shows little. Gases are ideal, with their translation, rigid rotation, symmetry number and spin. Calculated vibrations are r²SCAN+rVV10's harmonic ones, of the whole molecule and of the surface's light atoms that it engages. A small imaginary one counts as real, and any under 50 cm⁻¹ is raised to that. Estimated vibrations come from a rule of ours, which turns a gas's rigid motions into soft vibrations and is fitted to calculated ones, so their prefactors are only typical ones. On 919 calculated states, most of them outside that fit, it misses the free energy's thermal part by 12% on average (about 13-fold in a rate at 280 °C), and by far more with bulky ligands, so it's shifted to match a like calculated state where there is one. Every site is taken to cover 0.2 nm², to match the calculated one, to ignore its neighbours and to trap each molecule that strikes it while it's empty. Desorption follows from that by detailed balance. “At once” marks a constant over kT/h, about 10¹³ s⁻¹, where this theory fails and no spread is given. A reaction's rate is how fast an unreacted site is converted for good, if that were its only reaction. A product can fall back until its by-product leaves, or until a further step uses it up, which is assumed to take a second. Only the time that a site spends unreacted is counted, so a rate can exceed that step's. An H atom that splits off an arriving molecule on a metal is assumed not to return. The rate includes the wait for a molecule, so it can't exceed the collisions, and methods that all reach that limit may still differ on the barrier. Tunnelling, other conformers and a weakly bound molecule's free gliding are left out, so the spread isn't the whole error. These are single steps on an ideal face, and not rates of growth.", "celsius": [150, 250, 350, 450], "gas_pressure_Pa": 10, "log10_collisions_with_a_site_per_second": [4.2, 4.1, 4.1, 4.0], "the_whole_molecule": {"vibrations": "calculated", "entropy_of_adsorption_J_per_mol_K_at_250_C_and_1_bar": -280, "desorption": {"log10_prefactor_per_second_at_250_C": 22.5, "arrhenius_activation_energy_eV_at_250_C": {"r²SCAN+rVV10": 6.33, "rev-vdW-DF2": 5.75, "optB88-vdW": 5.7}, "log10_rate_constant_per_second": {"r²SCAN+rVV10": [-52.9, -38.5, -28.7, -21.7], "rev-vdW-DF2": [-46.1, -32.9, -24.1, -17.7], "optB88-vdW": [-45.5, -32.5, -23.7, -17.3], "spread": [7.4, 6.0, 5.0, 4.4]}}, "log10_share_of_sites_taken_if_it_did_not_react": {"r²SCAN+rVV10": [0.0, 0.0, 0.0, 0.0], "rev-vdW-DF2": [0.0, 0.0, 0.0, 0.0], "optB88-vdW": [0.0, 0.0, 0.0, 0.0], "spread": [0.0, 0.0, 0.0, 0.0]}}, "reactions": [{"equation": "MoO₂(acac)₂ → C₁₀H₁₃MoO₆* + H*, by C–H scission", "vibrations": "calculated", "over_its_transition_state_from_the_bound_molecule": {"log10_rate_constant_per_second": {"r²SCAN+rVV10": ["at once", "at once", "at once", "at once"], "rev-vdW-DF2": ["at once", "at once", "at once", "at once"], "optB88-vdW": ["at once", "at once", "at once", "at once"]}}, "log10_reverse_rate_constant_per_second": {"r²SCAN+rVV10": [2.1, 4.2, 5.7, 6.7], "rev-vdW-DF2": [3.0, 5.0, 6.3, 7.3], "optB88-vdW": [2.5, 4.5, 5.9, 7.0], "spread": [0.9, 0.8, 0.6, 0.6]}, "log10_chance_that_a_colliding_molecule_reacts_before_it_leaves": {"r²SCAN+rVV10": [0.0, 0.0, 0.0, 0.0], "rev-vdW-DF2": [0.0, 0.0, 0.0, 0.0], "optB88-vdW": [0.0, 0.0, 0.0, 0.0], "spread": [0.0, 0.0, 0.0, 0.0]}, "log10_rate_per_site_per_second_if_it_were_the_only_reaction": {"r²SCAN+rVV10": [4.2, 4.1, 4.1, 4.0], "rev-vdW-DF2": [4.2, 4.1, 4.1, 4.0], "optB88-vdW": [4.2, 4.1, 4.1, 4.0], "spread": [0.0, 0.0, 0.0, 0.0]}}, {"equation": "MoO₂(acac)₂ → MoO(acac)₂* + O*", "vibrations": "calculated and estimated", "over_its_transition_state_from_the_bound_molecule": {"log10_rate_constant_per_second": {"r²SCAN+rVV10": ["at once", "at once", "at once", "at once"], "rev-vdW-DF2": ["at once", "at once", "at once", "at once"], "optB88-vdW": ["at once", "at once", "at once", "at once"]}}, "log10_rate_per_site_per_second_if_it_were_the_only_reaction": {"r²SCAN+rVV10": [4.2, 4.1, 4.1, 4.0], "rev-vdW-DF2": [4.2, 4.1, 4.1, 4.0], "optB88-vdW": [4.2, 4.1, 4.1, 4.0], "spread": [0.0, 0.0, 0.0, 0.0]}}]}, "run_times": ["placing of the adsorbate's starts, by geometry alone: 8 s on 4 vCPUs (Intel Xeon).", "relaxations with a learned potential, and not DFT, 2 runs (119 atoms): 3 to 41 s each on one shared H100.", "anneals by molecular dynamics, and relaxations with a learned potential, and not DFT, 3 runs (119 atoms): 22 to 74 s each on one shared H100.", "search for poses with the learned potential PET-MAD-S 1.6.0 and D3 (119 atoms): 1,764 s on 16 vCPUs (Intel Xeon).", "r²SCAN+rVV10 relaxation, with the learned potential PET-MAD choosing the steps, 10 runs (88 to 119 atoms): 121 to 1,980 s each on 32 vCPUs (AMD EPYC, Intel Xeon).", "r²SCAN+rVV10 single point, with a search for lower electronic states, 10 runs (88 to 119 atoms): 923 to 2,836 s each on 32 vCPUs (AMD EPYC, Intel Xeon).", "r²SCAN+rVV10 relaxation of a molecule in the DFT code, with the learned potential PET-MAD choosing the steps (31 atoms): 45 s on 16 vCPUs (AMD EPYC).", "r²SCAN+rVV10 single point of a molecule in the DFT code, with a search for lower electronic states (31 atoms): 78 s on 16 vCPUs (AMD EPYC).", "search for the step's paths with the learned potential PET-MAD and D3(BJ), 3 runs (119 atoms): 2,345 to 6,194 s each on 32 vCPUs (AMD EPYC).", "r²SCAN+rVV10 search for saddles and their ends in the DFT code, with the learned potential PET-MAD choosing the steps, 2 runs (119 atoms): 3,404 to 5,471 s each on 32 vCPUs (AMD EPYC).", "rev-vdW-DF2 single point, with a search for lower electronic states (119 atoms): 874 s on 60 vCPUs (Intel Xeon).", "optB88-vdW single point, with a search for lower electronic states (119 atoms): 1,396 s on 60 vCPUs (Intel Xeon).", "RPBE single point, with a search for lower electronic states (119 atoms): 1,544 s on 60 vCPUs (Intel Xeon).", "rev-vdW-DF2 single point of a molecule in the DFT code, with a search for lower electronic states (31 atoms): 27 s on 16 vCPUs (AMD EPYC).", "optB88-vdW single point of a molecule in the DFT code, with a search for lower electronic states (31 atoms): 25 s on 16 vCPUs (AMD EPYC).", "RPBE single point of a molecule in the DFT code, with a search for lower electronic states (31 atoms): 47 s on 16 vCPUs (Intel Xeon).", "rev-vdW-DF2 single point, with a search for lower electronic states, 3 runs (88 to 119 atoms): 426 to 840 s each on 32 vCPUs (AMD EPYC, Intel Xeon).", "optB88-vdW single point, with a search for lower electronic states, 3 runs (88 to 119 atoms): 480 to 914 s each on 32 vCPUs (AMD EPYC, Intel Xeon).", "RPBE single point, with a search for lower electronic states, 3 runs (88 to 119 atoms): 459 to 1,288 s each on 32 vCPUs (Intel Xeon).", "rev-vdW-DF2 single points on 3 structures in the DFT code, with a search for lower electronic states, 2 runs (119 atoms): 2,989 to 3,058 s each on 32 vCPUs (Intel Xeon).", "optB88-vdW single points on 3 structures in the DFT code, with a search for lower electronic states, 2 runs (119 atoms): 1,518 to 3,792 s each on 32 vCPUs (Intel Xeon).", "RPBE single points on 3 structures in the DFT code, with a search for lower electronic states, 2 runs (119 atoms): 1,619 to 2,614 s each on 32 vCPUs (AMD EPYC, Intel Xeon).", "r²SCAN+rVV10 force constants by finite differences in the DFT code, 29 runs (88 to 119 atoms): 279 to 6,329 s each on 32 vCPUs (AMD EPYC, Intel Xeon).", "r²SCAN+rVV10 force constants by finite differences in the DFT code (31 atoms): 1,610 s on 16 vCPUs (AMD EPYC)."]}